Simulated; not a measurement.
{"property": "core-level binding energies and their shifts (XPS)", "surface": "amorphous Al₂O₃ with 7.2 F per nm²", "species": "AlCl3 (aluminium trichloride), adsorbed whole. Its Al is bonded to 1 F of the surface; 1 of its Cl is bonded to 1 Al of the surface. Within the slab 1 Al–F bond opened.", "structure_from": "r²SCAN+rVV10 in our DFT code relaxed it, after a search with a learned potential. It's a structure in which the adsorbate stays whole, but not the lowest. In that functional it lies at -1.97 eV from the clean slab and the free adsorbate.", "series": ["Core levels after adsorption of the methylaluminium chlorides on amorphous Al₂O₃ with 7.2 F per nm², changing the number of Cl", "Core levels after adsorption of compounds of Al on amorphous Al₂O₃ with 7.2 F per nm², changing the ligands", "Core levels after adsorption of AlCl3 on amorphous Al₂O₃, changing how the surface is ended"], "slab": "The slab was cut from a glass that the learned potential PET-MAD-S 1.6 quenched from the melt, and that r²SCAN+rVV10 relaxed to zero stress. Its lower part is held, and carries three split water molecules. That potential placed the water, and annealed the slab, and r²SCAN+rVV10 then chose among several forms. The top's F atoms took the places of the hydroxyls from four split water molecules. Here its cell has 37 Al, 53 O, 8 F, 6 H and 3 Cl in all, on 1.11 nm², which makes 0.90 of the added species per nm². This is one patch of 1.1 nm² of one glass, whose sites differ from each other and from other patches'. The clean face is metastable, as a rearranged form of a slab of 103 atoms lies about 1.2 eV lower in r²SCAN+rVV10.", "definition": "A binding energy is the energy that takes one electron out of that atom's core shell, with the other electrons relaxed and the nuclei held, as in the main line of an X-ray photoelectron spectrum (XPS). It counts from the clean face's vacuum level, with the substrate's own lines held where they are on the clean face, as spectra are aligned in practice. A measured spectrum counts from the sample's Fermi level, and so lies several eV lower, so it's the distances between the lines here, the substrate's included, that compare with one. A shift is this line less the other, so that a positive one is a higher binding energy. Its initial-state part is the change in the depth of the shell's Kohn–Sham level without a hole, and its final-state part is the rest, which is negative where the hole is better screened. Satellites, multiplets and vibrations are left out.", "method": "Plane-wave PAW DFT in VASP 6.6.1, in r²SCAN, HSE06 and PBEsol, all on that one structure, with a cutoff of 450 eV, real-space projectors, Gaussian smearing of 0.05 eV, the Γ point, and the Coulomb kernel cut off across the vacuum. The PAW files are Al_GW, O, F, H and Cl_GW. Each energy is the difference of two self-consistent total energies, with and without the hole (ΔSCF). The hole is spherical and has no spin, and the rest of the core is frozen. The runs have no spin. The electron leaves the slab. Our own classical correction turns the thin slab, with a hole in every cell, into a thick solid with one hole. It treats the hole as a charge in a layered dielectric (after Komsa and Pasquarello, Phys. Rev. Lett. 110, 095505, 2013), whose permittivity is the slab's own answer to a field in r²SCAN. With a hole the bands' fillings are held, with few or no empty bands, so VASP's warnings of too few bands and of their order are expected. The energy is minimised until a step gains under 3 meV, or for at most 16 steps (twice, if those still gain over 30), in PBEsol from the ground state's orbitals, and then in each other functional from the last one's. That aims at the state which grows out of the ground state, though where the hole pulls an empty level down, electrons can drift into it. Charges are Bader's, from critic2, and count the hole's own. They're only a rough guide to a shift, since a hole makes its atom's basin swell, and the border between two atoms of one element moves easily. So a species' gain of Bader electrons overstates what the hole draws from the slab, most of all where its atom is bonded to the surface. A bond here is a distance within about 0.4 Å of the sum of two covalent radii.", "scale": "The calculation gives only differences, so each functional is made to match one measured line of each element, which no shift depends on: Al 2p3/2 at 72.7 eV from the Fermi level in aluminium (as given by Preobrajenski et al., 2021), with HSE06 made to match r²SCAN on AlCl3 gas instead; Cl 2p3/2 at 207.39 eV in HCl gas (as given by Beach, 1985); F 1s at 694.31 eV in HF gas (as given by Beach, 1985); O 1s at 539.9 eV in H2O gas (as given by Ozaki et al., 2016). ", "known_errors": "Our lab check was on OH, water and small molecules on oxides, half of them on TiO₂. r²SCAN missed 14 measured shifts between two lines of one element in one sample by 0.30 eV on average, or 11% of their mean size (HSE06 by 0.31 eV and PBEsol by 0.29 eV), and by 1.1 at most, and had the right sign in 14 of the 14 of 0.2 eV or more. It missed 4 distances between lines of unlike elements by 0.34 eV on average, or 0.16% (HSE06 by 0.26 eV and PBEsol by 0.53 eV), and by 0.5 at most. That met our own marks. It had no case like this one, with such a species on this sort of substrate, so these values' errors may be larger. The scale of Al is set in a metallic crystal, and carries over to other materials less well. On such scales r²SCAN's binding energies of gases were off from measurements by -0.1 to +0.1 eV for Sn, -1.2 to -0.3 eV for Ti, -1.1 to -0.3 eV for Cr, +0.3 to +0.4 eV for Fe and +0.2 to +0.9 eV for Co (at most 0.3%), and no other element was tested. A distance between such a line and another element's has that error too, and shifts between like compounds should be surer. On the molecules by which we chose the PAW files, r²SCAN's shifts differed on average from those of all-electron PySCF, whose whole core relaxes, by 0.15 eV for Al (6%; 6 molecules; 0.09 eV in the final-state part alone), 0.09 eV for Cl (3%; 7 molecules; 0.03 eV in the final-state part alone), 0.03 eV for F (3%; 8 molecules; 0.01 eV in the final-state part alone) and 0.03 eV for O (2%; 8 molecules; 0.05 eV in the final-state part alone). In tests on a few insulators and semiconductors, a line moved by 0.03 eV on average and 0.16 at most with the holes twice as far apart, at the same coverage (21 holes, in PBEsol); by 0.03 eV on average and 0.10 at most with a thicker slab (9 holes, in PBEsol); by 0.01 eV on average and 0.08 at most with a finer k-mesh (15 holes, in PBEsol); by 0.03 eV on average and 0.13 at most with a cutoff of 600 eV and exact projectors (9 holes, in r²SCAN). Between our thin slabs of one compound, the distance of the substrate's own lines from each other varies by up to about 0.4 eV (0.7 in SrTiO₃). No shift of a surface species from a free molecule was checked against measurements, and such a one also has the error of the face's vacuum level. The lines are for this coverage, and include the field of the species in the other cells. In three PBEsol tests outside metals, a quarter of the coverage moved a line by 0.14 to 0.37 eV, or 14 to 27% of the species' change to the vacuum level. A line also depends on its structure: bonds 0.02 Å shorter moved one molecule's Hf 4f by 0.22 eV.", "substrate": {"about": "Its own lines are of a hole on one atom near the clean slab's middle, which is only 5 Å under its outermost atoms, moved by their initial-state shifts to the mean of that element's atoms there.", "binding_energy_eV": {"Al 2p3/2": {"r²SCAN": 81.18, "HSE06": 81.2, "PBEsol": 80.92}, "O 1s": {"r²SCAN": 537.72, "HSE06": 537.72, "PBEsol": 537.74}}, "standard_deviation_of_those_atoms'_levels_in_r²SCAN_eV": {"Al": 0.41, "O": 0.36}, "electronic_permittivity_in_the_slab's_middle_in_r²SCAN": 2.7, "change_of_the_vacuum_level_from_the_clean_face's_in_r²SCAN_eV": 0.54}, "lines": [{"line": "Al 2p3/2", "atom": "Al1", "which_is": "Al in AlCl3, bonded to 3 Cl, and to F of the surface", "atoms_like_it_with_itself": 1, "bond_lengths_ang": {"Cl": [2.07, 2.08, 2.24], "surface F": [1.8]}, "height_over_the_clean_face's_outermost_heavy_atom_ang": 1.3, "binding_energy_eV": {"r²SCAN": 81.73, "HSE06": 81.72, "PBEsol": 81.43}, "shifts": [{"from": "the substrate's own line", "eV": {"r²SCAN": 0.55, "HSE06": 0.52, "PBEsol": 0.51}, "initial-state_part_in_r²SCAN_eV": 0.4, "final-state_part_in_r²SCAN_eV": 0.15}, {"from": "free AlCl3's Al bonded to 3 Cl", "eV": {"r²SCAN": -0.91, "HSE06": -0.92, "PBEsol": -0.98}, "initial-state_part_in_r²SCAN_eV": -0.17, "final-state_part_in_r²SCAN_eV": -0.74}], "in_r²SCAN": {"bader_charge_without_and_with_the_hole_e": [2.42, 2.66], "species'_gain_of_bader_electrons_with_the_hole": 0.12, "correction_for_the_hole's_images_already_included_eV": 3.22}}, {"line": "Cl 2p3/2", "atom": "Cl2", "which_is": "Cl in AlCl3, bonded to Al, and to Al of the surface", "atoms_like_it_with_itself": 1, "bond_lengths_ang": {"Al": [2.24], "surface Al": [2.36]}, "height_over_the_clean_face's_outermost_heavy_atom_ang": 0.6, "binding_energy_eV": {"r²SCAN": 206.15, "HSE06": 206.16, "PBEsol": 206.09}, "shifts": [{"from": "free AlCl3's Cl bonded to Al", "eV": {"r²SCAN": -0.28, "HSE06": -0.27, "PBEsol": -0.35}, "initial-state_part_in_r²SCAN_eV": 0.7, "final-state_part_in_r²SCAN_eV": -0.98}], "in_r²SCAN": {"bader_charge_without_and_with_the_hole_e": [-0.81, -0.01], "species'_gain_of_bader_electrons_with_the_hole": 0.11, "correction_for_the_hole's_images_already_included_eV": 3.09}}, {"line": "Cl 2p3/2", "atom": "Cl3", "which_is": "Cl in AlCl3, bonded to Al", "atoms_like_it_with_itself": 2, "bond_lengths_ang": {"Al": [2.07]}, "height_over_the_clean_face's_outermost_heavy_atom_ang": 3.3, "binding_energy_eV": {"r²SCAN": 205.13, "HSE06": 205.14, "PBEsol": 205.14}, "shifts": [{"from": "free AlCl3's Cl bonded to Al", "eV": {"r²SCAN": -1.3, "HSE06": -1.29, "PBEsol": -1.3}, "initial-state_part_in_r²SCAN_eV": -0.69, "final-state_part_in_r²SCAN_eV": -0.61}], "in_r²SCAN": {"bader_charge_without_and_with_the_hole_e": [-0.78, 0.06], "species'_gain_of_bader_electrons_with_the_hole": 0.07, "range_of_the_like_atoms'_initial-state_shifts_from_this_one_eV": [0.0, 0.13], "correction_for_the_hole's_images_already_included_eV": 3.39}}, {"line": "Al 2p3/2", "atom": "Al4", "which_is": "surface Al bonded to F and 4 O, and to Cl of the species", "atoms_like_it_with_itself": 1, "bond_lengths_ang": {"F": [1.81], "O": [1.83, 1.88, 1.92, 2.18], "species Cl": [2.36]}, "height_over_the_clean_face's_outermost_heavy_atom_ang": -1.7, "binding_energy_eV": {"r²SCAN": 81.82, "HSE06": 81.81, "PBEsol": 81.46}, "shifts": [{"from": "the substrate's own line", "eV": {"r²SCAN": 0.64, "HSE06": 0.61, "PBEsol": 0.54}, "initial-state_part_in_r²SCAN_eV": 0.61, "final-state_part_in_r²SCAN_eV": 0.03}], "in_r²SCAN": {"bader_charge_without_and_with_the_hole_e": [2.52, 2.91], "correction_for_the_hole's_images_already_included_eV": 2.84}}, {"line": "F 1s", "atom": "F5", "which_is": "surface F bonded to Al, and to Al of the species", "atoms_like_it_with_itself": 1, "bond_lengths_ang": {"Al": [1.77], "species Al": [1.8]}, "height_over_the_clean_face's_outermost_heavy_atom_ang": 0.4, "binding_energy_eV": {"r²SCAN": 693.86, "HSE06": 693.78, "PBEsol": 693.67}, "in_r²SCAN": {"bader_charge_without_and_with_the_hole_e": [-0.89, -0.06], "correction_for_the_hole's_images_already_included_eV": 3.07}}, {"line": "Al 2p3/2", "atom": "Al6", "which_is": "surface Al bonded to F and 3 O", "atoms_like_it_with_itself": 1, "bond_lengths_ang": {"F": [1.65], "O": [1.76, 1.83, 1.86]}, "height_over_the_clean_face's_outermost_heavy_atom_ang": -1.6, "binding_energy_eV": {"r²SCAN": 81.0, "HSE06": 81.03, "PBEsol": 80.75}, "shifts": [{"from": "the substrate's own line", "eV": {"r²SCAN": -0.18, "HSE06": -0.17, "PBEsol": -0.17}, "initial-state_part_in_r²SCAN_eV": -0.58, "final-state_part_in_r²SCAN_eV": 0.4}], "in_r²SCAN": {"bader_charge_without_and_with_the_hole_e": [2.49, 2.96], "correction_for_the_hole's_images_already_included_eV": 2.81}}], "agreement_of_the_functionals": {"shifts_whose_sign_they_agree_on": 6, "shifts_whose_sign_they_disagree_on": 0, "their_mean_span": "0.05 eV, or 8% of the shifts' mean size"}, "clean_face's_top_atoms'_binding_energies_in_r²SCAN_eV": ["F bonded to 2 Al, 0.0 Å deep: 692.31", "F bonded to 2 Al, 1.3 Å deep: 693.33", "Al bonded to 2 F and 2 O, 1.0 Å deep: 81.18", "Al bonded to 2 F and 2 O, 2.4 Å deep: 81.94", "F bonded to Al, 0.5 Å deep: 690.53", "F bonded to Al, 1.5 Å deep: 691.86", "Al bonded to 2 F and 3 O, 1.5 Å deep: 81.08", "Al bonded to F and 4 O, 2.0 Å deep: 82.10", "Al bonded to 4 O and 2 F, 2.7 Å deep: 81.97", "Al bonded to 4 O, 2.9 Å deep: 80.53", "Al bonded to 4 O, 2.7 Å deep: 81.53"], "structure": {"about": "In Å, with z along the outward normal. The atoms with lines are numbered, and the rest of the species and the slab's nearest atoms follow.", "cell_ang": [[10.363, 0.0, 0.0], [-0.074, 10.699, 0.0], [0.0, 0.0, 25.0]], "atoms": ["Al1 0.00 0.00 0.00", "Cl2 0.18 2.12 -0.68", "Cl3 0.59 -0.07 1.99", "Al4 0.57 2.25 -3.01", "F5 1.29 -0.81 -0.95", "Al6 0.83 -3.07 -2.95", "Cl -1.84 -0.76 -0.62", "F 1.09 -3.68 -1.44", "O -0.21 -1.71 -3.35", "Al 2.41 -0.67 -2.31", "F 1.92 3.37 -2.59", "O -0.90 1.25 -3.44", "O -0.40 -4.12 -3.79", "O 2.43 -2.19 -3.32", "O 1.67 0.73 -3.08", "O -0.60 3.65 -3.60", "O 1.54 2.56 -4.93", "Al -1.35 -2.69 -4.50", "Al -1.95 2.54 -4.04", "F 3.94 -0.45 -1.74", "Al 2.88 3.58 -4.09", "Al 2.46 0.93 -4.75", "Al -0.43 -0.22 -4.24", "O 1.83 -5.52 -4.46", "Al 0.04 -5.65 -4.50", "O -0.06 -2.82 -5.96", "F -2.79 -2.36 -3.37", "O 0.97 -0.13 -5.34", "O 3.84 2.06 -3.98", "Al 3.74 -2.17 -4.67"]}, "run_times": ["the ground state of a slab in VASP, in PBEsol and then r²SCAN and then HSE06, with its answer to a field (107 atoms): 1,137 s on 16 vCPUs (AMD EPYC).", "a core hole of a slab in VASP, in PBEsol and then r²SCAN and then HSE06, 6 runs (107 atoms): 377 to 654 s each on 16 vCPUs (AMD EPYC, Intel Xeon)."]}